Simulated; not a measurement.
{"formula": "CaIrGa3Al", "space_group": "Pmma", "property": "Bader charges", "method": {"name": "r²SCAN, with Bader's analysis of the density", "program": "our DFT code", "known_error": "In our tests on over 100 crystals, our DFT code's and VASP's mean charges of an element differed by 0.01 e in the median, and by about 0.3 e at most, in perchlorates, where our DFT code's match a calculation with all the electrons."}, "notes": ["Sites are numbered by element in the order of the structure's list, and are given only where an element's atoms differ by 0.05 e or more.", "A Bader charge is not an oxidation state: in a salt it's usually smaller, and in an alloy it also counts how the atoms share the space.", "Our own script averages the atoms' charges, and gives any maximum of the density on a bond between two like atoms of a non-metal or metalloid to those atoms.", "Electrons between the atoms, as in an electride, count as an atom's unless the density has a maximum there.", "The values leave out spin–orbit coupling."], "structure": {"cell": {"a": 7.852, "b": 4.007, "c": 6.93}, "sites": [["Ca", "2e", 0.25, 0, 0.387], ["Ir", "2e", 0.25, 0, 0.8098], ["Ga", "2f", 0.25, 0.5, 0.0604], ["Ga", "4j", 0.0605, 0.5, 0.6925], ["Al", "2a", 0, 0, 0]], "relaxed_in": "r²SCAN", "starting_structure": "a calculated one from the Open Quantum Materials Database"}, "values": {"mean_charges_e": {"Ca": 1.36, "Ir": -2.64, "Ga": -0.18, "Al": 1.8}, "charges_of_unlike_sites_e": {"Ga1": -0.31, "Ga2": -0.11}, "mean_basin_volumes_Å3": {"Ca": 13.8, "Ir": 28.1, "Ga": 19.8, "Al": 7.8}}, "ground_state": {"method": "r²SCAN", "program": "our DFT code", "energy_above_hull_meV_per_atom": 59, "magnetic_order": "none"}, "run_times": {"this_property": ["Our DFT code, r²SCAN single point with Bader charges (12 atoms, 400 k-points): 50 s on 4 vCPUs (AMD EPYC)."]}}